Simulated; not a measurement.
{"material": "La(001) on Nb₂C(01−12) (anti-CdI₂ structure)", "family": "metal films on conducting carbides and nitrides", "design": {"metal": "La(001)", "substrate": "Nb2C(01-12)"}, "interface": "La(001) on Nb₂C(01−12) (anti-CdI₂ structure)", "metal_structure": "fcc", "model": "A clean film on a clean face, at 0 K. It is strained to a common cell with at least six of its atoms to a layer, and never to a smaller one or a multiple of that, even where the two lattices match, so it usually meets the face at many different sites. The work of adhesion is the work to part them, or twice the metal's surface energy if that is less. The contact angle follows from it by the Young–Dupré equation.", "method": "r²SCAN+rVV10 with PAW at 450 eV, in the DFT code. The learned potential PET-MAD searched for the face's reconstruction and the film's placing, and DFT relaxed the lowest that it found, with the ceramic's lower half held and the film's outer layers rigid. There is no dipole correction. Each material's crystal and surface energy, and an insulator's band edges, were calculated once beforehand, and aren't among this design's timed runs.", "check_against_measurements": {"summary": "The work of adhesion was compared with published wetting, mostly read at second hand (Samsonov 1980, Xiao 1996, Nicholas 1998, Frage 2002, and others). Nearly all is of liquid drops, whose works were divided by 0.78, the median ratio of the liquids' measured tensions to the calculated surface energies. Only six pairs on these crystals were scored, too few for a verdict. Changes between Ag, Cu, Co and Ni on TiN were 0.89 J/m² off, against 1.68 for predicting none. The one change of substrate was 2.7 J/m² off, against a single doubtful angle for Co on ZrN, so the least change is supported only for a change of metal. On TiN and TiC, Ag, Cu, Co and Sn came out 0.5 to 1.2 J/m² too high. Pairs that reacted in the laboratory or were disputed were left out, though some are allowed here, such as Co on TiC. The angle was not scored, and the height is unchecked. Those six are all on the rock salt structure. Two that were found later, Cu on Mo₂C and Ag on Ti₂SnC, were missed by 0.1 and 0.2 J/m². The second was calculated to wet fully, so its value is just twice silver's surface energy. The other structures are unchecked, as are films of Sb, Bi and compounds.", "properties": {"work of adhesion": {"bar": "missed, with an error in a change of 1.30 J/m² where at most 0.45 was allowed, on 4 independent changes where 8 were needed", "least_change_taken_as_resolved": "1.5 J/m²"}}}, "caution": "Some of these results are doubtful; see the notes after them.", "work_of_adhesion_J_per_m2": 1.68, "work_to_part_J_per_m2": 2.74, "work_to_part_before_sides_relax_J_per_m2": 2.97, "work_to_part_by_PET_MAD_J_per_m2": 2.3, "given_back_as_sides_relax_J_per_m2": {"film": 0.18, "ceramic": 0.05}, "contact_angle_degrees": 0, "metal_surface_energy_J_per_m2": 0.84, "ceramic_surface_energy_mean_of_both_faces_J_per_m2": 2.98, "first_layer_above_highest_ceramic_atom_angstrom": 2.01, "first_layer_to_nearest_ceramic_atom": {"La–Nb": {"least_angstrom": 2.7, "mean_angstrom": 3.13, "film_atoms": 10, "film_atoms_near_the_least": 2, "near_means_within_angstrom": 0.35}, "La–C": {"least_angstrom": 2.61, "mean_angstrom": 3.37, "film_atoms": 10, "film_atoms_near_the_least": 5, "near_means_within_angstrom": 0.35}}, "in_the_top_angstrom_of_a_cell_of_the_bare_face": "2 Nb and 1 C", "area_angstrom2": 137.9, "film_principal_strains": [0.0145, -0.0061], "angle_as_laid_between_film_shortest_in_plane_bond_and_face_shortest_repeat_degrees": 0.0, "k_mesh": [4, 2, 1], "crystals": ["Nb₂C is indexed in P-3m1, with a = 3.127 Å, c = 4.972 Å, as DFT relaxed it. It started from the Materials Project's entry mp-2318, which PET-MAD relaxed first."], "structure_relaxed_by_PET_MAD": {"cell_angstrom": [[-0.0, 7.352, 0.0], [-18.762, 0.0, 0.0], [0.0, 0.0, 28.604]], "elements": ["Nb", "Nb", "Nb", "Nb", "Nb", "Nb", "C", "C", "C", "C", "C", "C", "Nb", "Nb", "Nb", "Nb", "Nb", "Nb", "Nb", "Nb", "Nb", "Nb", "Nb", "Nb", "C", "C", "C", "C", "C", "C", "Nb", "Nb", "Nb", "Nb", "Nb", "Nb", "Nb", "Nb", "Nb", "Nb", "Nb", "Nb", "C", "C", "C", "C", "C", "C", "Nb", "Nb", "Nb", "Nb", "Nb", "Nb", "Nb", "Nb", "Nb", "Nb", "Nb", "Nb", "C", "C", "C", "C", "C", "C", "Nb", "Nb", "Nb", "Nb", "Nb", "Nb", "Nb", "Nb", "Nb", "Nb", "Nb", "Nb", "C", "C", "C", "C", "C", "C", "Nb", "Nb", "Nb", "Nb", "Nb", "Nb", "La", "La", "La", "La", "La", "La", "La", "La", "La", "La", "La", "La", "La", "La", "La", "La", "La", "La", "La", "La", "La", "La", "La", "La", "La", "La", "La", "La", "La", "La", "La", "La", "La", "La", "La", "La", "La", "La", "La", "La"], "positions_angstrom": [[-14.07, 5.429, 5.5], [-10.943, 5.429, 5.5], [-7.816, 5.429, 5.5], [-4.689, 5.429, 5.5], [-1.562, 5.429, 5.5], [-17.197, 5.429, 5.5], [-15.633, 3.944, 5.636], [-12.506, 3.944, 5.636], [-9.379, 3.944, 5.636], [-6.252, 3.944, 5.636], [-3.125, 3.944, 5.636], [-18.76, 3.944, 5.636], [-14.069, 2.507, 6.082], [-10.942, 2.507, 6.082], [-7.815, 2.507, 6.082], [-4.688, 2.507, 6.082], [-1.561, 2.507, 6.082], [-17.196, 2.507, 6.082], [-15.634, 0.142, 7.195], [-12.507, 0.142, 7.195], [-9.38, 0.142, 7.195], [-6.253, 0.142, 7.195], [-3.126, 0.142, 7.195], [-18.761, 0.142, 7.195], [-14.071, 5.982, 7.532], [-10.944, 5.982, 7.532], [-7.817, 5.982, 7.532], [-4.69, 5.982, 7.532], [-1.563, 5.982, 7.532], [-17.198, 5.982, 7.532], [-15.634, 4.488, 7.851], [-12.507, 4.488, 7.851], [-9.38, 4.488, 7.851], [-6.254, 4.488, 7.851], [-3.127, 4.488, 7.851], [-18.761, 4.488, 7.851], [-14.071, 2.136, 9.018], [-10.944, 2.136, 9.018], [-7.817, 2.136, 9.018], [-4.69, 2.136, 9.018], [-1.563, 2.136, 9.018], [-17.198, 2.136, 9.018], [-15.635, 0.628, 9.327], [-12.508, 0.628, 9.327], [-9.381, 0.628, 9.327], [-6.254, 0.628, 9.327], [-3.127, 0.628, 9.327], [-0.0, 0.628, 9.327], [-14.072, 6.474, 9.652], [-10.943, 6.477, 9.654], [-7.814, 6.482, 9.645], [-4.687, 6.483, 9.633], [-1.561, 6.477, 9.647], [-17.198, 6.474, 9.652], [-15.642, 4.106, 10.842], [-12.516, 4.107, 10.835], [-9.384, 4.102, 10.82], [-6.251, 4.092, 10.777], [-3.113, 4.091, 10.781], [-18.759, 4.103, 10.821], [-14.076, 2.62, 11.18], [-10.948, 2.617, 11.163], [-7.815, 2.617, 11.158], [-4.681, 2.617, 11.136], [-1.557, 2.617, 11.156], [-17.201, 2.618, 11.18], [-15.637, 1.106, 11.48], [-12.511, 1.106, 11.486], [-9.377, 1.109, 11.492], [-6.248, 1.111, 11.493], [-3.119, 1.112, 11.47], [-18.762, 1.109, 11.473], [-14.06, 6.079, 12.684], [-10.903, 6.076, 12.677], [-7.786, 6.054, 12.594], [-4.695, 6.082, 12.489], [-1.585, 6.096, 12.598], [-17.219, 6.088, 12.682], [-15.648, 4.644, 12.997], [-12.483, 4.64, 12.989], [-9.338, 4.631, 12.984], [-6.216, 4.643, 12.941], [-3.16, 4.663, 13.011], [-18.8, 4.645, 12.967], [-14.064, 3.172, 13.269], [-10.896, 3.17, 13.23], [-7.746, 3.195, 13.221], [-4.688, 3.133, 13.188], [-1.629, 3.154, 13.221], [-17.244, 3.168, 13.265], [-31.152, 4.993, 15.627], [-27.864, 4.897, 15.612], [-23.895, 5.159, 15.372], [-19.487, 5.111, 15.519], [-34.635, 4.978, 15.639], [-30.646, 8.264, 14.991], [-26.846, 8.158, 14.839], [-22.674, 8.051, 14.869], [-19.052, 8.229, 15.029], [-34.261, 8.182, 15.025], [-32.42, 6.913, 18.047], [-28.706, 7.017, 18.022], [-25.191, 6.38, 18.011], [-21.511, 7.084, 17.915], [-17.466, 6.928, 18.1], [-32.888, 2.936, 17.473], [-29.116, 2.824, 17.723], [-25.293, 2.552, 17.184], [-21.594, 3.064, 17.312], [-17.834, 2.894, 17.513], [-30.872, 4.868, 20.488], [-27.12, 4.868, 20.488], [-23.368, 4.868, 20.488], [-19.615, 4.868, 20.488], [-34.625, 4.868, 20.488], [-30.872, 8.544, 20.488], [-27.12, 8.544, 20.488], [-23.368, 8.544, 20.488], [-19.615, 8.544, 20.488], [-34.625, 8.544, 20.488], [-32.749, 6.706, 23.104], [-28.996, 6.706, 23.104], [-25.244, 6.706, 23.104], [-21.492, 6.706, 23.104], [-17.739, 6.706, 23.104], [-32.749, 3.03, 23.104], [-28.996, 3.03, 23.104], [-25.244, 3.03, 23.104], [-21.492, 3.03, 23.104], [-17.739, 3.03, 23.104]]}, "structure_relaxed_by_DFT": {"cell_angstrom": [[-0.0, 7.352, 0.0], [-18.762, 0.0, 0.0], [0.0, 0.0, 28.604]], "elements": ["Nb", "Nb", "Nb", "Nb", "Nb", "Nb", "C", "C", "C", "C", "C", "C", "Nb", "Nb", "Nb", "Nb", "Nb", "Nb", "Nb", "Nb", "Nb", "Nb", "Nb", "Nb", "C", "C", "C", "C", "C", "C", "Nb", "Nb", "Nb", "Nb", "Nb", "Nb", "Nb", "Nb", "Nb", "Nb", "Nb", "Nb", "C", "C", "C", "C", "C", "C", "Nb", "Nb", "Nb", "Nb", "Nb", "Nb", "Nb", "Nb", "Nb", "Nb", "Nb", "Nb", "C", "C", "C", "C", "C", "C", "Nb", "Nb", "Nb", "Nb", "Nb", "Nb", "Nb", "Nb", "Nb", "Nb", "Nb", "Nb", "C", "C", "C", "C", "C", "C", "Nb", "Nb", "Nb", "Nb", "Nb", "Nb", "La", "La", "La", "La", "La", "La", "La", "La", "La", "La", "La", "La", "La", "La", "La", "La", "La", "La", "La", "La", "La", "La", "La", "La", "La", "La", "La", "La", "La", "La", "La", "La", "La", "La", "La", "La", "La", "La", "La", "La"], "positions_angstrom": [[-14.07, 5.429, 5.5], [-10.943, 5.429, 5.5], [-7.816, 5.429, 5.5], [-4.689, 5.429, 5.5], [-1.562, 5.429, 5.5], [-17.197, 5.429, 5.5], [-15.633, 3.944, 5.636], [-12.506, 3.944, 5.636], [-9.379, 3.944, 5.636], [-6.252, 3.944, 5.636], [-3.125, 3.944, 5.636], [-18.76, 3.944, 5.636], [-14.069, 2.507, 6.082], [-10.942, 2.507, 6.082], [-7.815, 2.507, 6.082], [-4.688, 2.507, 6.082], [-1.561, 2.507, 6.082], [-17.196, 2.507, 6.082], [-15.634, 0.142, 7.195], [-12.507, 0.142, 7.195], [-9.38, 0.142, 7.195], [-6.253, 0.142, 7.195], [-3.126, 0.142, 7.195], [-18.761, 0.142, 7.195], [-14.071, 5.982, 7.532], [-10.944, 5.982, 7.532], [-7.817, 5.982, 7.532], [-4.69, 5.982, 7.532], [-1.563, 5.982, 7.532], [-17.198, 5.982, 7.532], [-15.634, 4.488, 7.851], [-12.507, 4.488, 7.851], [-9.38, 4.488, 7.851], [-6.254, 4.488, 7.851], [-3.127, 4.488, 7.851], [-18.761, 4.488, 7.851], [-14.071, 2.136, 9.018], [-10.944, 2.136, 9.018], [-7.817, 2.136, 9.018], [-4.69, 2.136, 9.018], [-1.563, 2.136, 9.018], [-17.198, 2.136, 9.018], [-15.635, 0.628, 9.327], [-12.508, 0.628, 9.327], [-9.381, 0.628, 9.327], [-6.254, 0.628, 9.327], [-3.127, 0.628, 9.327], [0.0, 0.628, 9.327], [-14.073, 6.469, 9.646], [-10.944, 6.47, 9.647], [-7.812, 6.479, 9.64], [-4.687, 6.478, 9.63], [-1.568, 6.475, 9.643], [-17.202, 6.471, 9.645], [-15.64, 4.132, 10.841], [-12.511, 4.129, 10.831], [-9.379, 4.126, 10.824], [-6.237, 4.116, 10.786], [-3.116, 4.117, 10.78], [-18.765, 4.134, 10.826], [-14.073, 2.633, 11.146], [-10.943, 2.63, 11.136], [-7.812, 2.634, 11.123], [-4.682, 2.635, 11.107], [-1.555, 2.634, 11.124], [-17.2, 2.636, 11.147], [-15.64, 1.117, 11.47], [-12.508, 1.119, 11.478], [-9.369, 1.117, 11.478], [-6.256, 1.122, 11.473], [-3.121, 1.123, 11.466], [-18.76, 1.122, 11.463], [-14.06, 6.126, 12.666], [-10.915, 6.129, 12.65], [-7.787, 6.094, 12.566], [-4.686, 6.135, 12.46], [-1.586, 6.144, 12.58], [-17.214, 6.131, 12.664], [-15.641, 4.662, 12.983], [-12.48, 4.661, 12.975], [-9.353, 4.679, 12.996], [-6.217, 4.682, 12.956], [-3.16, 4.693, 13.035], [-18.793, 4.666, 12.968], [-14.052, 3.174, 13.231], [-10.885, 3.19, 13.208], [-7.758, 3.22, 13.205], [-4.697, 3.149, 13.163], [-1.636, 3.169, 13.191], [-17.235, 3.181, 13.229], [-31.179, 4.957, 15.587], [-27.836, 4.988, 15.574], [-23.834, 5.134, 15.377], [-19.564, 5.01, 15.496], [-34.64, 4.927, 15.594], [-30.647, 8.301, 15.063], [-26.604, 8.36, 14.749], [-22.643, 8.07, 14.909], [-19.042, 8.24, 15.012], [-34.301, 8.238, 15.068], [-32.698, 6.763, 18.132], [-28.861, 6.756, 18.1], [-25.192, 6.582, 18.101], [-21.379, 6.896, 18.035], [-17.634, 6.814, 18.136], [-32.837, 2.81, 17.839], [-29.005, 2.779, 17.837], [-25.261, 2.753, 17.693], [-21.562, 3.06, 17.641], [-17.804, 2.875, 17.816], [-30.846, 4.874, 20.456], [-27.094, 4.874, 20.456], [-23.341, 4.874, 20.456], [-19.589, 4.874, 20.456], [-34.598, 4.874, 20.456], [-30.846, 8.55, 20.456], [-27.094, 8.55, 20.456], [-23.341, 8.55, 20.456], [-19.589, 8.55, 20.456], [-34.598, 8.55, 20.456], [-32.722, 6.712, 23.071], [-28.97, 6.712, 23.071], [-25.217, 6.712, 23.071], [-21.465, 6.712, 23.071], [-17.713, 6.712, 23.071], [-32.722, 3.036, 23.071], [-28.97, 3.036, 23.071], [-25.217, 3.036, 23.071], [-21.465, 3.036, 23.071], [-17.713, 3.036, 23.071]]}, "work_of_adhesion_is_capped": "The calculated work to part is larger than the metal's own work of cohesion, so the work of adhesion is the latter. The work to part is the interface's, and a margin of under about 0.1 J/m² doesn't settle which would break first.", "notes_on_the_results": {"warnings": ["The first layer's atoms have moved sideways against one another by 0.5 Å in rms, so that layer has turned or rearranged under the rest of the film, and the results are for that structure. In PET-MAD this placing takes 2.30 J/m² to part, against a median of 2.30 for all 16."]}, "run_times": ["search of a film's placings with PET-MAD (130 atoms): 85 s on 16 vCPUs (AMD EPYC).", "r²SCAN+rVV10 relaxation of a slab, 5 runs (40 to 130 atoms): 68 to 1,042 s each on 16 vCPUs (AMD EPYC, Intel Xeon)."]}